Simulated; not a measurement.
{"formula": "CmPoCl", "space_group": "Pnma", "property": "altermagnetism and spin splitting", "method": {"name": "r²SCAN+rVV10", "program": "dft", "known_error": "Its classing of a given order agreed with a second analysis for all 137 antiferromagnets in our tests, so it is as sure as the calculated order and structure."}, "notes": ["These values belong to the calculated collinear order, which may well not be the real one, and another order would have others.", "In the calculated order, spins are opposed in all of the Cm–Cm pairs at 4.44 Å and in none at 4.55 Å. The real crystal's pattern can be another.", "The values leave out spin–orbit coupling.", "The remaining notes are on the crystal's structure and ground state.", "Nearly all the compounds of Cm and Po from which the hull is built are copies of like elements' compounds, so a missing competing phase is likelier than usual.", "The ground state's band edges weren't searched for again with spin–orbit coupling, so its gap with that may be too wide. The ground state's two gaps alone don't show whether spin–orbit coupling has inverted the bands.", "Without spin–orbit coupling, the gap in r²SCAN+rVV10 of a compound of Pb, Bi or Po can be far wider than the real one, as it is in PbTe and Bi₂Te₃.", "With spin–orbit coupling a gap in r²SCAN+rVV10 is usually too narrow, unless the bands are inverted, so it needn't be nearer the real one than the gap without.", "r²SCAN+rVV10 can choose the wrong magnetic order, or give one to a crystal that really has none."], "structure": {"cell": {"a": 7.89, "b": 4.437, "c": 9.438}, "sites": [["Cm", "4c", 0.2298, 0.25, 0.1302], ["Po", "4c", 0.4631, 0.25, 0.8343], ["Cl", "4c", 0.3651, 0.25, 0.442]], "relaxed_in": "r²SCAN+rVV10", "starting_structure": "a guess, made by putting other elements into another crystal's structure, with its cell estimated from like compounds, by learned potentials and a fit to DFT's volumes"}, "values": {"is_altermagnet": false, "largest_spin_moment_within_a_sphere_μB": 6.8, "best_other_order_less_best_altermagnet_meV_per_magnetic_atom": -0.7}, "ground_state": {"method": "r²SCAN+rVV10", "program": "dft", "energy_above_hull_meV_per_atom": 16, "magnetic_order": "antiferromagnetic"}, "notes_on_the_results": {"notes": ["It isn't an altermagnet, since a translation takes one spin's atoms to the other's, which makes the two spins' bands the same at every k-point. Of the orders that were searched, the best altermagnet lies 0.7 meV per Cm higher. That compares the best order of each sort on the structure and k-points of the search's rougher runs, and so leaves out what each gains by relaxing.", "The remaining notes are on the crystal's structure and ground state.", "The crystal lies 16 meV per atom above another structure of this formula, one built by analogy in space group P4/nmm."]}}